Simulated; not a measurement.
{"material": "amorphous Sn₀.₈Zr₀.₂O₂ on monolayer MoSe₂", "family": "amorphous insulators on monolayer channels", "design": {"channel": "MoSe2", "host": "Sn", "guest": "Zr", "share": 0.2, "nitrogen": 0}, "what": "one periodic stack of amorphous Sn₀.₈Zr₀.₂O₂ and monolayer MoSe₂, with two interfaces", "formula": "Mo12Sn36Zr9H8O94Se24", "method": "A stack is periodic, with one perfect trigonal prismatic sheet of 12 formula units between the two faces of a film of the insulator. The film was melted and quenched alone by the learned potential PET-MAD, with every mass set to 25 u, and four hydrogens on each face, which extra anions balance (two H₂O in an oxide). Restraints kept it within 21 Å, the anions apart, and each hydrogen on an anion near its face. That potential, with D3's dispersion, laid the sheet on the film and set the stack's height. Then r²SCAN+rVV10 relaxed its atoms for up to about eight steps at Γ, and r²SCAN at one other k-point lined up the sheet and the film's middle by the potentials at their atoms. The insulator's edges are medians over 6 cells of the glass alone, which PET-MAD quenched and r²SCAN relaxed. They are from PBE0 with 1/ε∞ of exact exchange, in one snapshot of PET-MAD's zero-point and 300 K vibrations. The sheet is cut from the 2H crystal, as r²SCAN+rVV10 relaxes that. Its edges are the free sheet's in HSE06, each moved as spin–orbit coupling moves r²SCAN's. The code is our DFT code, but for the crystal, the spin–orbit shifts and the glass's ε∞, which are VASP's.", "check_against_measurements": {"summary": "This method failed its check, against 20 barriers for holes by photoemission on MoS₂ and WS₂ of one or more layers. A change of insulator was 1.31 eV off (root mean square), where 0.5 was allowed and predicting no change gives 1.28. The values were 1.0 eV off, and the worst, one each of TiO₂ and ZnO, 2.5 eV. Three changes of channel on silica were 0.95 eV off, against 0.57. Six conduction edges by internal photoemission were from 0.4 eV too low to 1.4 eV too high. These figures are from before hydrogen was tethered to the anions in the melt. The channel's gap, which the barrier for electrons subtracts, is unchecked, as are the density, the permittivity and the bonds.", "properties": {}}, "caveats": ["The barriers rest on the dipoles of the film's faces, which the potential and the assumed amount of hydrogen set, and the standard errors leave that out. The potential feels no long-range field, and nothing keeps a film unpolarised. So a stack's barriers are for the film's middle, between faces whose own can differ by 2 eV. An insulator that is grown on a sheet may meet it quite differently, and its screening of the sheet's gap isn't included.", "A stack has a gap if r²SCAN gives it over 0.3 eV at its one k-point. The others are averaged in, and the mean is unsound if they are the majority.", "By our own rule, a cell is partly crystallised if its cations' strongest Bragg peak is over half a perfect crystal's. Glassy ones have 0.15 to 0.4 of it, and some lie between.", "The hybrid's gaps of these glasses can miss those of real films by about 2 eV either way. Silica's is 9.9 eV against a measured 8.9 (Afanas'ev and Stesmans, 2000).", "The quick quench leaves defects in some films, such as molecules of water, or silicon with under four anions."], "this_stack": {"electron_barrier_ev": -0.738, "hole_barrier_ev": 2.43, "r2scan_gap_at_one_k_point_ev": 1.267}, "mean_of_all_stacks": {"electron_barrier_ev": -1.094, "hole_barrier_ev": 2.785, "percent_with_a_gap": 93.75}, "partly_crystallised": false, "strongest_bragg_peak_of_the_cations": 0.199, "closest_pair_across_without_hydrogen": {"atoms": "Se–Sn", "angstrom": 3.01}, "hydrogens_on_no_anion": 0, "quench_ps": 15.0, "structure_from_learned_potential": {"lattice_angstrom": [[11.46, 0.0, 0.0], [-5.73, 9.924, 0.0], [0.0, 0.0, 25.505]], "sites_fractional": [["Mo", 0.1778, 0.685, 0.0626], ["Se", 0.8427, 0.3496, 0.9983], ["Se", 0.8443, 0.355, 0.1256], ["Mo", 0.3446, 0.0178, 0.0628], ["Se", 0.0123, 0.6861, 0.997], ["Se", 0.0108, 0.6856, 0.1271], ["Mo", 0.1783, 0.1851, 0.0632], ["Se", 0.8442, 0.8516, 0.9975], ["Se", 0.846, 0.8529, 0.1277], ["Mo", 0.3459, 0.5177, 0.0637], ["Se", 0.0119, 0.1852, 0.9976], ["Se", 0.0111, 0.1857, 0.1275], ["Mo", 0.5111, 0.8507, 0.063], ["Se", 0.18, 0.5179, 0.9988], ["Se", 0.1774, 0.5183, 0.1279], ["Mo", 0.5111, 0.3502, 0.0637], ["Se", 0.1786, 0.0196, 0.9979], ["Se", 0.1775, 0.0177, 0.1277], ["Mo", 0.6789, 0.6858, 0.0632], ["Se", 0.3462, 0.3515, 0.999], ["Se", 0.3443, 0.3504, 0.1289], ["Mo", 0.8449, 0.018, 0.0627], ["Se", 0.5116, 0.6843, 0.9983], ["Se", 0.512, 0.6851, 0.1284], ["Mo", 0.6761, 0.1838, 0.0629], ["Se", 0.3449, 0.851, 0.9976], ["Se", 0.3435, 0.8502, 0.1279], ["Mo", 0.8441, 0.5202, 0.0616], ["Se", 0.5109, 0.1844, 0.9979], ["Se", 0.5104, 0.1832, 0.1285], ["Mo", 0.011, 0.852, 0.0623], ["Se", 0.6743, 0.5179, 0.9981], ["Se", 0.6791, 0.5187, 0.1278], ["Mo", 0.0114, 0.3517, 0.0625], ["Se", 0.6773, 0.0173, 0.9979], ["Se", 0.6778, 0.0177, 0.1276], ["Sn", 0.3224, 0.4666, 0.3087], ["O", 0.4232, 0.2218, 0.7676], ["O", 0.0086, 0.508, 0.2476], ["O", 0.4019, 0.7646, 0.7487], ["O", 0.1197, 0.2584, 0.7046], ["O", 0.4082, 0.6626, 0.2936], ["O", 0.786, 0.5025, 0.3112], ["Sn", 0.2523, 0.1916, 0.4091], ["O", 0.9832, 0.0191, 0.5139], ["O", 0.8415, 0.0813, 0.827], ["Sn", 0.943, 0.4024, 0.5618], ["O", 0.3375, 0.6216, 0.8927], ["Sn", 0.0863, 0.5821, 0.4589], ["O", 0.6805, 0.733, 0.4081], ["O", 0.1769, 0.8517, 0.6652], ["O", 0.5714, 0.1074, 0.7774], ["O", 0.8434, 0.8579, 0.3354], ["O", 0.7524, 0.2909, 0.5793], ["O", 0.1427, 0.9898, 0.2773], ["O", 0.2649, 0.9268, 0.7639], ["O", 0.166, 0.5699, 0.3513], ["O", 0.1676, 0.2085, 0.5988], ["Sn", 0.3071, 0.2743, 0.7142], ["O", 0.9318, 0.5643, 0.4032], ["Sn", 0.97, 0.1191, 0.7707], ["O", 0.4717, 0.0707, 0.6651], ["O", 0.6139, 0.6821, 0.7184], ["Sn", 0.2338, 0.5924, 0.5901], ["O", 0.961, 0.3763, 0.439], ["O", 0.0347, 0.7269, 0.7513], ["O", 0.1808, 0.2884, 0.3476], ["Sn", 0.7065, 0.6796, 0.5554], ["O", 0.9393, 0.805, 0.44], ["O", 0.4469, 0.9238, 0.85], ["Sn", 0.7696, 0.406, 0.4457], ["Sn", 0.5266, 0.5503, 0.4255], ["O", 0.7822, 0.0405, 0.4539], ["O", 0.0147, 0.4042, 0.9008], ["O", 0.3559, 0.8921, 0.3277], ["O", 0.968, 0.1179, 0.2519], ["O", 0.9023, 0.7501, 0.5477], ["O", 0.4389, 0.3507, 0.4128], ["O", 0.875, 0.1008, 0.701], ["O", 0.6846, 0.5098, 0.4015], ["O", 0.4073, 0.9679, 0.5655], ["O", 0.414, 0.1941, 0.8698], ["Sn", 0.0615, 0.9016, 0.4999], ["O", 0.6553, 0.0322, 0.558], ["Sn", 0.5808, 0.1548, 0.543], ["O", 0.6255, 0.4958, 0.5912], ["Sn", 0.6522, 0.028, 0.8293], ["Sn", 0.4109, 0.3515, 0.8374], ["Sn", 0.1431, 0.2155, 0.5221], ["O", 0.5966, 0.8704, 0.6549], ["O", 0.1966, 0.4036, 0.2473], ["O", 0.2648, 0.3346, 0.8851], ["Sn", 0.1813, 0.4413, 0.8657], ["O", 0.7259, 0.3788, 0.6951], ["Zr", 0.2216, 0.7534, 0.7214], ["O", 0.668, 0.824, 0.5359], ["Sn", 0.9927, 0.5465, 0.3264], ["O", 0.8604, 0.0168, 0.6091], ["Sn", 0.8469, 0.3537, 0.8624], ["Zr", 0.08, 0.9226, 0.729], ["O", 0.5599, 0.9075, 0.3769], ["O", 0.2232, 0.0979, 0.4817], ["O", 0.4715, 0.4223, 0.3051], ["Zr", 0.0065, 0.75, 0.6144], ["O", 0.607, 0.3168, 0.497], ["Zr", 0.5571, 0.3392, 0.3442], ["Sn", 0.8176, 0.0284, 0.5296], ["O", 0.725, 0.7212, 0.6314], ["O", 0.4423, 0.2029, 0.5767], ["O", 0.8714, 0.6058, 0.6626], ["Sn", 0.2059, 0.9308, 0.3397], ["Zr", 0.7085, 0.7017, 0.7992], ["O", 0.4372, 0.6353, 0.6028], ["O", 0.3616, 0.7423, 0.5342], ["O", 0.8194, 0.2441, 0.227], ["Sn", 0.5594, 0.2181, 0.7146], ["O", 0.9455, 0.3428, 0.329], ["Sn", 0.3878, 0.0549, 0.8169], ["O", 0.49, 0.3592, 0.6818], ["O", 0.8655, 0.8912, 0.7531], ["O", 0.306, 0.722, 0.6532], ["O", 0.8075, 0.4948, 0.8875], ["O", 0.3033, 0.9505, 0.4166], ["Sn", 0.7446, 0.9268, 0.3915], ["O", 0.2208, 0.5743, 0.8036], ["Sn", 0.3116, 0.0331, 0.6205], ["O", 0.1071, 0.0196, 0.3773], ["Sn", 0.4902, 0.3734, 0.5393], ["O", 0.0306, 0.7439, 0.3337], ["O", 0.9032, 0.0967, 0.3595], ["Zr", 0.7916, 0.8919, 0.677], ["O", 0.8609, 0.7501, 0.8479], ["Sn", 0.1678, 0.4401, 0.742], ["O", 0.9689, 0.8855, 0.6638], ["O", 0.5597, 0.5402, 0.8347], ["Zr", 0.4987, 0.0556, 0.386], ["O", 0.8586, 0.3912, 0.7884], ["O", 0.5154, 0.0427, 0.4702], ["Zr", 0.8536, 0.7065, 0.3796], ["Sn", 0.3365, 0.8736, 0.4866], ["O", 0.3804, 0.1496, 0.3592], ["O", 0.0617, 0.6118, 0.5936], ["Sn", 0.3617, 0.7267, 0.3584], ["O", 0.6088, 0.8245, 0.8234], ["Zr", 0.6674, 0.5419, 0.6754], ["O", 0.5731, 0.1841, 0.3059], ["O", 0.134, 0.7699, 0.4939], ["O", 0.0599, 0.314, 0.8004], ["O", 0.235, 0.0936, 0.6813], ["O", 0.2846, 0.7116, 0.4348], ["O", 0.197, 0.942, 0.8689], ["Sn", 0.4561, 0.6873, 0.6843], ["Sn", 0.0181, 0.2807, 0.3905], ["Sn", 0.0098, 0.0323, 0.3095], ["O", 0.5909, 0.5562, 0.4977], ["O", 0.6569, 0.2566, 0.3976], ["O", 0.3308, 0.3746, 0.5152], ["Sn", 0.0015, 0.3057, 0.2577], ["O", 0.6958, 0.1759, 0.8809], ["O", 0.7478, 0.579, 0.7528], ["O", 0.3177, 0.3836, 0.7768], ["O", 0.9013, 0.5048, 0.5036], ["O", 0.1479, 0.9326, 0.5739], ["Sn", 0.0097, 0.199, 0.6346], ["Sn", 0.8937, 0.5293, 0.7353], ["O", 0.0783, 0.543, 0.7151], ["O", 0.9619, 0.2278, 0.5431], ["Sn", 0.4059, 0.7322, 0.8289], ["O", 0.1324, 0.4968, 0.5222], ["O", 0.1275, 0.2513, 0.4449], ["O", 0.3163, 0.4946, 0.6905], ["O", 0.061, 0.3958, 0.6224], ["O", 0.3834, 0.5604, 0.3875], ["Sn", 0.5229, 0.8436, 0.5806], ["O", 0.1219, 0.0823, 0.7761], ["H", 0.7798, 0.5256, 0.2753], ["H", 0.9268, 0.4839, 0.2284], ["H", 0.6603, 0.2057, 0.2919], ["H", 0.7821, 0.149, 0.2205], ["H", 0.8111, 0.5021, 0.9252], ["H", 0.2027, 0.0142, 0.8905], ["H", 0.1059, 0.8932, 0.8548], ["H", 0.8545, 0.6717, 0.8657]]}, "structure_after_r2scan": {"lattice_angstrom": [[11.46, 0.0, 0.0], [-5.73, 9.924, 0.0], [0.0, 0.0, 25.505]], "sites_fractional": [["Mo", 0.1874, 0.7505, 0.0692], ["Se", 0.8545, 0.416, 0.0049], ["Se", 0.8528, 0.4181, 0.1343], ["Mo", 0.3539, 0.0838, 0.0696], ["Se", 0.0208, 0.7514, 0.004], ["Se", 0.0208, 0.7501, 0.1346], ["Mo", 0.1889, 0.2513, 0.0709], ["Se", 0.8547, 0.9185, 0.0045], ["Se", 0.8538, 0.9164, 0.1351], ["Mo", 0.3547, 0.5838, 0.0697], ["Se", 0.0219, 0.2506, 0.0057], ["Se", 0.0201, 0.2523, 0.1351], ["Mo", 0.5195, 0.9158, 0.0691], ["Se", 0.1876, 0.5832, 0.0044], ["Se", 0.1889, 0.5855, 0.1349], ["Mo", 0.521, 0.4169, 0.0697], ["Se", 0.1877, 0.0853, 0.0047], ["Se", 0.1879, 0.0834, 0.1355], ["Mo", 0.6876, 0.7513, 0.0693], ["Se", 0.3542, 0.4169, 0.005], ["Se", 0.3564, 0.4185, 0.1354], ["Mo", 0.8533, 0.0832, 0.0704], ["Se", 0.5202, 0.7497, 0.0038], ["Se", 0.5209, 0.7505, 0.1348], ["Mo", 0.6865, 0.2496, 0.0697], ["Se", 0.3537, 0.9173, 0.0039], ["Se", 0.3533, 0.9165, 0.1346], ["Mo", 0.8541, 0.5844, 0.0689], ["Se", 0.5207, 0.2503, 0.0042], ["Se", 0.5204, 0.25, 0.135], ["Mo", 0.021, 0.9178, 0.0698], ["Se", 0.6867, 0.5839, 0.0041], ["Se", 0.6881, 0.5847, 0.1344], ["Mo", 0.0214, 0.4187, 0.0699], ["Se", 0.6876, 0.083, 0.0045], ["Se", 0.6841, 0.0811, 0.1342], ["Sn", 0.3165, 0.4405, 0.3059], ["O", 0.4199, 0.1932, 0.763], ["O", 0.0151, 0.5018, 0.2514], ["O", 0.3997, 0.7519, 0.7487], ["O", 0.1247, 0.2485, 0.7022], ["O", 0.3623, 0.63, 0.2936], ["O", 0.7767, 0.4645, 0.3073], ["Sn", 0.2512, 0.1698, 0.4066], ["O", 0.9782, 0.9961, 0.5134], ["O", 0.8391, 0.0597, 0.8256], ["Sn", 0.9465, 0.3845, 0.555], ["O", 0.3374, 0.6062, 0.8919], ["Sn", 0.0929, 0.5683, 0.4522], ["O", 0.6704, 0.7152, 0.4036], ["O", 0.1722, 0.8321, 0.6639], ["O", 0.571, 0.0865, 0.7733], ["O", 0.841, 0.8453, 0.3333], ["O", 0.7559, 0.2652, 0.5724], ["O", 0.1406, 0.9738, 0.2756], ["O", 0.2589, 0.9066, 0.7636], ["O", 0.1507, 0.5885, 0.3728], ["O", 0.1628, 0.1836, 0.596], ["Sn", 0.302, 0.2472, 0.7175], ["O", 0.914, 0.5449, 0.4009], ["Sn", 0.9703, 0.1021, 0.7703], ["O", 0.4654, 0.0477, 0.6598], ["O", 0.6171, 0.6726, 0.7174], ["Sn", 0.2322, 0.5772, 0.5888], ["O", 0.9593, 0.3592, 0.4354], ["O", 0.0291, 0.7085, 0.7493], ["O", 0.1788, 0.2618, 0.3452], ["Sn", 0.7093, 0.6588, 0.5532], ["O", 0.9282, 0.7856, 0.4393], ["O", 0.4456, 0.91, 0.8486], ["Sn", 0.765, 0.3903, 0.4436], ["Sn", 0.5209, 0.5305, 0.4228], ["O", 0.7833, 0.0212, 0.4513], ["O", 0.0088, 0.3985, 0.9001], ["O", 0.3494, 0.8706, 0.3255], ["O", 0.9635, 0.1007, 0.2493], ["O", 0.9025, 0.7246, 0.5455], ["O", 0.4359, 0.331, 0.4109], ["O", 0.8794, 0.085, 0.6999], ["O", 0.6761, 0.4948, 0.3973], ["O", 0.3937, 0.9706, 0.5538], ["O", 0.4211, 0.1869, 0.8664], ["Sn", 0.0578, 0.8794, 0.4976], ["O", 0.6418, 0.0044, 0.5534], ["Sn", 0.5776, 0.1385, 0.5387], ["O", 0.6258, 0.4779, 0.5895], ["Sn", 0.6517, 0.0134, 0.8273], ["Sn", 0.4083, 0.3437, 0.8415], ["Sn", 0.139, 0.1926, 0.5194], ["O", 0.5966, 0.8534, 0.6533], ["O", 0.1948, 0.3778, 0.2437], ["O", 0.2573, 0.3208, 0.8867], ["Sn", 0.1746, 0.4289, 0.8668], ["O", 0.7206, 0.3584, 0.6943], ["Zr", 0.2169, 0.7341, 0.7207], ["O", 0.6722, 0.8042, 0.5333], ["Sn", 0.9846, 0.5292, 0.3276], ["O", 0.8556, 0.0058, 0.6075], ["Sn", 0.8375, 0.3449, 0.8638], ["Zr", 0.0774, 0.9039, 0.7266], ["O", 0.562, 0.8944, 0.3701], ["O", 0.2196, 0.0764, 0.48], ["O", 0.4721, 0.4095, 0.3022], ["Zr", 0.0037, 0.7277, 0.6136], ["O", 0.6026, 0.3024, 0.4948], ["Zr", 0.5567, 0.3227, 0.3409], ["Sn", 0.815, 0.013, 0.5274], ["O", 0.7204, 0.7036, 0.629], ["O", 0.4499, 0.1988, 0.58], ["O", 0.865, 0.5862, 0.6616], ["Sn", 0.1998, 0.9095, 0.3375], ["Zr", 0.7079, 0.687, 0.7991], ["O", 0.4337, 0.6124, 0.6024], ["O", 0.3571, 0.7389, 0.5408], ["O", 0.8059, 0.2397, 0.2424], ["Sn", 0.5541, 0.1936, 0.7103], ["O", 0.9859, 0.349, 0.3264], ["Sn", 0.3868, 0.0397, 0.8152], ["O", 0.4836, 0.3429, 0.6817], ["O", 0.8705, 0.8784, 0.7516], ["O", 0.3017, 0.7019, 0.6533], ["O", 0.7843, 0.4775, 0.8853], ["O", 0.3012, 0.9333, 0.4132], ["Sn", 0.7419, 0.9115, 0.3877], ["O", 0.2178, 0.5597, 0.803], ["Sn", 0.3066, 0.0213, 0.6158], ["O", 0.1019, 0.9986, 0.3757], ["Sn", 0.486, 0.358, 0.5382], ["O", 0.0198, 0.7259, 0.3309], ["O", 0.8978, 0.0832, 0.3561], ["Zr", 0.7919, 0.8751, 0.6754], ["O", 0.8633, 0.74, 0.8467], ["Sn", 0.167, 0.4247, 0.7421], ["O", 0.9652, 0.8674, 0.6611], ["O", 0.5591, 0.5309, 0.8367], ["Zr", 0.4976, 0.0395, 0.3809], ["O", 0.8643, 0.3822, 0.7897], ["O", 0.5218, 0.0328, 0.4638], ["Zr", 0.8464, 0.6909, 0.3775], ["Sn", 0.3419, 0.8643, 0.4837], ["O", 0.3777, 0.1332, 0.3555], ["O", 0.059, 0.5921, 0.591], ["Sn", 0.3603, 0.7117, 0.3613], ["O", 0.6068, 0.8097, 0.8212], ["Zr", 0.6607, 0.523, 0.6746], ["O", 0.57, 0.1617, 0.3046], ["O", 0.136, 0.7523, 0.4858], ["O", 0.0607, 0.2961, 0.7997], ["O", 0.2297, 0.0738, 0.6781], ["O", 0.3269, 0.7093, 0.4403], ["O", 0.1984, 0.9369, 0.868], ["Sn", 0.455, 0.675, 0.6853], ["Sn", 0.0172, 0.2601, 0.3893], ["Sn", 0.0095, 0.0198, 0.3071], ["O", 0.5852, 0.5401, 0.4959], ["O", 0.656, 0.2438, 0.3944], ["O", 0.325, 0.3555, 0.5142], ["Sn", 0.9982, 0.2898, 0.2509], ["O", 0.6915, 0.1614, 0.8778], ["O", 0.7426, 0.561, 0.7521], ["O", 0.3223, 0.3671, 0.7776], ["O", 0.902, 0.4882, 0.4998], ["O", 0.1395, 0.909, 0.5721], ["Sn", 0.0123, 0.1829, 0.634], ["Sn", 0.8881, 0.5103, 0.7343], ["O", 0.0727, 0.5223, 0.7138], ["O", 0.963, 0.2116, 0.536], ["Sn", 0.4043, 0.7177, 0.8286], ["O", 0.1375, 0.4867, 0.5176], ["O", 0.1277, 0.2311, 0.4425], ["O", 0.3188, 0.4854, 0.6931], ["O", 0.062, 0.377, 0.6172], ["O", 0.3757, 0.5356, 0.3839], ["Sn", 0.5301, 0.8148, 0.5787], ["O", 0.1291, 0.0741, 0.7711], ["H", 0.7758, 0.4567, 0.2693], ["H", 0.0287, 0.5664, 0.2237], ["H", 0.6594, 0.1873, 0.2909], ["H", 0.7569, 0.1528, 0.2254], ["H", 0.7254, 0.4504, 0.9154], ["H", 0.1992, 0.0052, 0.8907], ["H", 0.1062, 0.8797, 0.8559], ["H", 0.8554, 0.6648, 0.8676]]}, "definitions": "The barrier for holes is the channel's valence edge less the insulator's, and that for electrons is the insulator's conduction edge less the channel's. By our own rule, the glass's valence edge passes over one filled level for every 20 anions, which in oxides usually puts it 0.2 to 0.7 eV under the highest, and with nitrogen can put it further. Its conduction edge passes over up to as many empty levels that are spread over fewer than ten atoms.", "run_times": ["r²SCAN and HSE06 on the channel in our DFT code, 2 runs (3 to 12 atoms): 10 to 58 s each on 16 vCPUs (AMD EPYC).", "melt, quench and vibrations of the glass with PET-MAD, 6 runs (105 atoms): 1,659 to 2,196 s each on 4 vCPUs (AMD EPYC).", "r²SCAN relaxation of the glass in our DFT code, 6 runs (105 atoms): 96 to 334 s each on 16 vCPUs (AMD EPYC, Intel Xeon).", "levels of the glass in our DFT code, once with HSE06 and twice with dielectric-dependent PBE0, 6 runs (105 atoms): 301 to 720 s each on 16 vCPUs (AMD EPYC, Intel Xeon).", "melt and quench of the film with PET-MAD, 16 runs (147 atoms): 1,055 to 3,185 s each on 4 vCPUs (AMD EPYC, Intel Xeon).", "relaxation of the sheet on the film with PET-MAD and D3, 16 runs (183 atoms): 414 to 853 s each on 4 vCPUs (AMD EPYC).", "r²SCAN+rVV10 relaxation of the stack in our DFT code, 16 runs (183 atoms): 95 to 271 s each on 16 vCPUs (AMD EPYC, Intel Xeon)."]}